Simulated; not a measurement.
{"formula": "CrSi2", "space_group": "P6_222", "property": "relaxed structure and ground state", "method": {"name": "rVV10", "program": "VASP 6.6.1", "in_general": "The crystal is relaxed with density functional theory in VASP, a plane-wave PAW code, using rVV10, a nonlocal van der Waals functional, with spin. DFT starts from a learned potential's guess (PET-MAD or PET-OMat) where that lies near the starting structure, and from the starting structure too where the guess goes far. A few collinear magnetic orders are tried wherever a moment survives, and the relaxation keeps the starting symmetry unless such an order lowers it. All this is at 0 K, for perfectly ordered crystals, without zero-point energy, spin–orbit coupling or a Hubbard U. VASP gives the energies, forces and stresses, and our own optimiser moves the atoms and the cell, with the stress corrected for the finite cutoff."}, "structure": {"cell": {"a": 4.419, "c": 6.373}, "sites": [["Cr", "3c", 0.5, 0, 0], ["Si", "6i", 0.166, 0.332, 0]], "relaxed_in": "rVV10", "starting_structure": "a measured one from the Crystallography Open Database", "before_relaxation": {"space_group": "P6_222", "cell": {"a": 4.422, "c": 6.351}, "sites": [["Cr", "3c", 0.5, 0, 0], ["Si", "6i", 0.1667, 0.3334, 0]]}}, "values": {"volume_Å3_per_atom": 11.98, "density_g_per_cm3": 5.0, "formation_energy_eV_per_atom": -0.216, "band_gap_eV": 0.35, "least_direct_gap_eV": 0.52, "magnetic_order": "none"}, "measured": ["Measured at an unlisted temperature: a = 4.422 Å and c = 6.351 Å (Arkiv foer Kemi, Mineralogi och Geologi, A 11, 1, 1934; COD 1010033). Cells that old were often given in kX units, and so may be 0.2% too short. The relaxed volume is 0.2% larger. In the measured cell, the relaxed fractional coordinates put every atom within 0.01 Å of its measured place."], "notes_on_the_results": {"notes": ["Relaxed CrSi₂: space group P6_222, 9 atoms in the primitive cell, 11.98 Å³ per atom, 5.00 g/cm³", "Neighbours: Cr has 10 Si (4 at 2.48, 4 at 2.55 and 2 at 2.56 Å) and 4 Cr at 3.07 Å. Si has 5 Si (2 at 2.48, 1 at 2.54 and 2 at 2.56 Å) and 5 Cr (2 at 2.48, 2 at 2.55 and 1 at 2.56 Å).", "Formation energy: −0.216 eV per atom, from antiferromagnetic bcc Cr (space group Im-3m) and Si (space group Fd-3m).", "Magnetism: no moments survive from a start with parallel spins.", "Band gap (rVV10): 0.35 eV, indirect, from L to M. The least direct gap is 0.52 eV, at L."]}, "run_times": {"this_calculation": ["VASP, rVV10 single point, 3 runs (9 atoms): from 31 s (245 k-points) to 64 s (48 k-points, spin-polarised, light settings) on 16 vCPUs (AMD EPYC), summing to 2.1 min.", "The learned potential PET-OMat, finite-difference Hessian to precondition DFT's relaxation (9 atoms): 10 s on 4 vCPUs (Intel Xeon).", "VASP, rVV10 relaxation (9 atoms, 108 k-points, 3 steps): 53 s on 16 vCPUs (AMD EPYC).", "VASP, rVV10 single point with band energies (9 atoms, 245 k-points, bands at 131 k-points): 66 s on 16 vCPUs (AMD EPYC).", "Together these used 67 vCPU-minutes."]}}